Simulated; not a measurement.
{"formula": "Ba(OH)I", "space_group": "Pnma", "property": "point defect", "of": {"defect": "Fe on Ba's site"}, "method": {"name": "r²SCAN+rVV10 supercell at one k-point, searched from several starting structures in PBEsol, corrected for its size, and set against HSE06's band edges", "program": "VASP 6.6.1, with our DFT code for the band edges and the permittivity, and pydefect 0.10.1 for the correction", "known_error": "Twenty-nine levels of Ti to Cu, nearly all in tetrahedral semiconductors, were 0.2 eV from measured ones on average, but both in gaps of over 3.5 eV were 0.8 too high; formation energies were 0.5 eV off for Schottky and Frenkel pairs, nearly all in halides, and a like calculation of neutral oxygen vacancies was 0.8 eV off."}, "notes": ["Charges from +4 to −2 were calculated, in a supercell of 64 atoms whose images lie 12.0 Å apart. There, at one mean-value k-point, away from Γ, VASP relaxed 38 defect structures with PBEsol, and then, with r²SCAN+rVV10, the best at each charge that the defect held. A relaxation stops, often at its first step in the second functional, once it is predicted to gain under 4 meV more in the first or 8 meV in the second, and that gain is counted. One that runs out of steps may have up to 50 meV left. The size correction (after Kumagai and Oba) uses a static permittivity of 7.2 to 9.9 by axis.", "An electron that might trap itself beside it wasn't sought. Only the nearest neighbours are listed, so longer bonds may be left out.", "The remaining notes are on the crystal's structure and ground state.", "The gap in r²SCAN+rVV10 is typically 20 to 30% too narrow, by our tests.", "With spin–orbit coupling a gap in r²SCAN+rVV10 is usually too narrow, so it needn't be nearer the real one than the gap without."], "caution": "Some of these results are doubtful; see the notes after them.", "structure": {"cell": {"a": 7.981, "b": 4.481, "c": 11.002}, "sites": [["Ba", "4c", 0.1884, 0.25, 0.0813], ["O", "4c", 0.3676, 0.25, 0.4646], ["H", "4c", 0.285, 0.25, 0.4005], ["I", "4c", 0.4695, 0.25, 0.8195]], "relaxed_in": "r²SCAN+rVV10", "starting_structure": "a calculated one from the Materials Project"}, "values": {"stable_charges": null, "transition_levels": null, "formation_energy_with_fermi_level_at_valence_band_top_eV": null, "formation_energy_with_fermi_level_in_mid_gap_eV": null}, "ground_state": {"method": "r²SCAN+rVV10", "program": "our DFT code", "energy_above_hull_meV_per_atom": 0, "magnetic_order": "none"}, "notes_on_the_results": {"notes": ["The band edges are HSE06's, by our DFT code, 5.3 eV apart. Aligned by the mean electrostatic potential, HSE06's valence-band top lies 0.43 eV below r²SCAN+rVV10's, and its conduction-band bottom 0.15 eV above r²SCAN+rVV10's, whose gap is 4.70 eV with the supercell's settings. These values leave out spin–orbit coupling, which narrows the ground state's gap by 0.28 eV. Unless it is said below, a deep level stays put while those edges move, so its depth changes by that edge's shift.", "The defect's levels aren't settled, since at a charge of −1 a run didn't finish or didn't settle.", "The study goes on without counting those runs of the defect, so none of the numbers below is settled. As the Fermi level rises through the gap, the defect's charge goes from +1 to 0, then −1. (+1/0) lies 1.37 eV above the valence-band top and 3.90 eV below the conduction-band bottom. (0/−1) lies 4.33 eV above the valence-band top and 0.94 eV below the conduction-band bottom.", "At a charge of 0, with four unpaired electrons and 94% of the atoms' spin on one Fe, it has 3 O at 1.96 to 2.06 Å, 2 H at 2.44 Å and 1 I at 2.97 Å, where Ba had 3 O at 2.62 Å, 2 H at 3.00 Å and 3 I at 3.66 Å (of which 2 I are now 4.71 Å away), and lies 1.5 Å off the site, and one H atom has moved 1.1 Å towards the defect's site. At a charge of −1, with three unpaired electrons and 97% of the atoms' spin on one Fe, it has 3 O at 1.96 to 2.14 Å, 2 H at 2.37 Å and 1 I at 3.39 Å, where Ba had 3 O at 2.62 Å, 2 H at 3.00 Å and 3 I at 3.66 Å (of which 2 I are now 4.38 to 4.45 Å away), and lies 1.2 Å off the site, and one H atom has moved 0.9 Å towards the defect's site. At a charge of +1, with five unpaired electrons and 85% of the atoms' spin on one Fe, it has 3 O at 1.91 to 1.94 Å, 2 H at 2.45 Å and 2 I at 2.78 to 2.85 Å, where Ba had 3 O at 2.62 Å, 2 H at 3.00 Å and 3 I at 3.66 Å (of which 2 I are now 4.91 Å away), and lies 1.8 Å off the site, and one H atom has moved 1.3 Å towards the defect's site.", "Formation energy, not settled: 1.57 eV with the Fermi level in mid-gap (0.20 eV at the valence-band top and 0.63 eV at the conduction-band bottom), under the conditions of growth that favour the defect most, with chemical potentials, counted from the elements at 0 K, of −0.76 eV for Fe and −4.17 eV for Ba, in equilibrium with H₂ gas at 1000 K and 1 bar, I₂ gas at 1000 K and 1 bar, solid BaI₂ from the Materials Project and solid BaFe₂O₄ from the Materials Project.", "At a charge of +1 the defect can capture an electron from the conduction-band bottom, which frees 3.90 eV. Its luminescence isn't settled, since its levels aren't, so these numbers are only for information. The atoms then move, by 4.6 amu^½ Å in mass-weighted distance, and give 0.78 eV to phonons, so the emission peaks at 3.12 eV. Of that relaxation, 0.26 eV is the correction for the cell's size, mostly for the ions' polarisation beyond it. The motion and its forces are only those within the cell. By the forces that set off that motion, the phonons' mean energy is 47 meV, and so the Huang–Rhys factor is 17. That makes the band 0.45 eV wide at half its height in the cold, and 0.53 eV at 300 K. The two states' parabolas cross 3.1 eV up, which is the classical barrier to capture without light. Any error in HSE06's gap passes into these energies.", "At a charge of +4, +2 and −1 at least one starting structure didn't settle, or rearranged the whole cell, and is left out. Where Fe has a partly filled d or f shell, its levels are less sure, since r²SCAN misplaces such a shell. The spin isn't settled, since with three unpaired electrons the charge of +1 lies only about 0.09 eV higher than with five."]}, "run_times": {"this_property": ["Our DFT code, r²SCAN single point, 2 runs (16 atoms): 10 s (30 k-points) and 23 s (108 k-points) on 4 vCPUs (AMD EPYC).", "Our DFT code, r²SCAN single point with band energies (16 atoms, 30 k-points, bands at 66 k-points): 23 s on 16 vCPUs (Intel Xeon).", "Our DFT code, r²SCAN single point with band energies, 2 runs (16 atoms, 30 k-points): 13 s (bands at 6 k-points) and 14 s (bands at 9 k-points) on 4 vCPUs (AMD EPYC).", "Our DFT code, HSE06 single point with band energies (16 atoms, 20 k-points, bands at 2 k-points): 66 s on 16 vCPUs (AMD EPYC).", "Our DFT code, r²SCAN single point with band energies (16 atoms, 72 k-points, bands at 4 k-points): 18 s on 4 vCPUs (Intel Xeon).", "Our DFT code, r²SCAN DFPT Γ-point phonons, permittivity and Born charges with their ground state (16 atoms, 30 k-points, further k-points of its own for the field's response): 44 s on 16 vCPUs (AMD EPYC).", "pydefect, finite-size charge corrections, 42 runs: 1 to 4 s each on 4 vCPUs, summing to 1.9 min.", "Its runs, timed or not, include those on the perfect crystal, and any on an element, but not those behind its hull of competing phases."]}}